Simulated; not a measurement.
{"formula": "Ce3Rh4Si4", "space_group": "Immm", "property": "relaxed structure and formation energy", "method": {"name": "r²SCAN", "program": "dft", "known_error": "On alloys and other crystals with few anions or none in our tests, it missed measured formation enthalpies by 0.05 eV per atom and volumes by 1.5% on average."}, "notes": ["A learned potential took the relaxation's first steps, and DFT finished it. No distortion of lower symmetry was looked for, except any that an order of spins or orbitals brings, so the crystal may be unstable against one.", "The hull is built from a list of measured and predicted phases of these elements, in the same method. Most of those were relaxed by a learned potential and then loosely by DFT, which in a few left the potential's cell as it was.", "In our tests the cohesive energies of 22 transition metals missed by 0.4 eV per atom on average, and a compound carries its elements' errors in proportion.", "The states at the Fermi level are averaged over about 0.1 eV.", "A label such as Ce1 counts that element's sites, in the structure's order.", "The formation energy is relative to fcc Ce, fcc Rh and diamond Si.", "Our list of phases has no other structure of this formula, so none was compared.", "r²SCAN leaves the 4f electron of trivalent Ce at the Fermi level, which can make an insulator a metal. A partly filled 4f shell has several states in r²SCAN, and a calculation can end in one that is up to 0.1 eV per atom above the lowest.", "r²SCAN can give a metal moments that are too large, or that the real one lacks, and can choose the wrong order.", "The moment on Ce is the spin alone, without the orbital moment, which opposes the spin and is usually larger."], "caution": "Some of these results are doubtful; see the notes after them.", "values": {"formation_energy_eV_per_atom": -1.07, "energy_above_hull_meV_per_atom": 3, "cohesive_energy_eV_per_atom": 5.83, "band_gap_eV": 0.0, "states_at_fermi_level_per_eV_per_atom": 1.02, "unenhanced_sommerfeld_coefficient_mJ_per_K2_per_mol_of_atoms": 2.41, "density_g_per_cm3": 7.61, "volume_Å3_per_atom": 18.72, "magnetic_order": "ferromagnetic", "kind_of_order_is_decided_in_this_method": false, "net_moment_μB_per_formula_unit": 2.42, "dimensions_of_bonding": 3, "is_polar": false, "nearest_neighbours_Å": {"Si–Si": 2.36, "Rh–Si": 2.38, "Ce–Si": 3.1}, "neighbours": {"Ce1": "8 Si at 3.13 Å and 4 Rh at 3.16 Å", "Ce2": "6 Si (2 at 3.10 and 4 at 3.19 Å) and 8 Rh (4 at 3.10, 2 at 3.28 and 2 at 3.32 Å)", "Rh1": "4 Si (2 at 2.38 and 2 at 2.43 Å), 4 Rh at 2.90 Å and 4 Ce (2 at 3.28 and 2 at 3.32 Å)", "Rh2": "3 Si (1 at 2.42 and 2 at 2.43 Å) and 6 Ce (4 at 3.10 and 2 at 3.16 Å)", "Si1": "1 Si at 2.36 Å, 2 Rh at 2.43 Å and 6 Ce (2 at 3.10 and 4 at 3.13 Å)", "Si2": "5 Rh (2 at 2.38, 1 at 2.42 and 2 at 2.43 Å) and 4 Ce at 3.19 Å"}, "lowest_mixture_of_other_formulas": [{"formula": "Ce2Rh3Si3", "space_group": "Pmmn", "share_of_atoms": 0.86, "formation_energy_eV_per_atom": -1.097, "structure_is_by_analogy": true}, {"formula": "Ce4Rh4Si3", "space_group": "C2/c", "share_of_atoms": 0.091, "formation_energy_eV_per_atom": -0.992, "structure_is_from": "the Materials Project"}, {"formula": "Ce3RhSi2", "space_group": "Pnma", "share_of_atoms": 0.05, "formation_energy_eV_per_atom": -0.813, "structure_is_from": "Alexandria"}], "energy_above_that_mixture_meV_per_atom": 3}, "structure": {"cell": {"a": 4.046, "b": 4.165, "c": 24.442}, "sites": [["Ce", "2a", 0, 0, 0], ["Ce", "4j", 0.5, 0, 0.3557], ["Rh", "4i", 0, 0, 0.2499], ["Rh", "4j", 0.5, 0, 0.0995], ["Si", "4i", 0, 0, 0.4516], ["Si", "4j", 0.5, 0, 0.1986]], "relaxed_in": "r²SCAN", "before_relaxation": {"source": "a calculated one from the Materials Project", "space_group": "Immm", "cell": {"a": 4.05, "b": 4.176, "c": 24.403}, "sites": [["Ce", "2a", 0, 0, 0], ["Ce", "4j", 0.5, 0, 0.3556], ["Rh", "4i", 0, 0, 0.2498], ["Rh", "4j", 0.5, 0, 0.0991], ["Si", "4i", 0, 0, 0.4516], ["Si", "4j", 0.5, 0, 0.1985]]}}, "notes_on_the_results": {"notes": ["The relaxed crystal is itself among the listed phases, one from the Materials Project, and the Materials Project or the COD lists a sample in its space group.", "The magnetic order is undecided, since the lowest states are too close to rank with confidence."]}, "run_times": {"relaxation_and_ground_state": ["r²SCAN single point, 2 runs (11 atoms): 51 s (240 k-points, light settings) and 3.6 min (49 k-points, spin-polarised) on 4 vCPUs (AMD EPYC).", "r²SCAN single point, 17 runs (spin-polarised): from 68 s (11 atoms, 240 k-points, light settings) to 14 min (22 atoms, 200 k-points, light settings) on 16 vCPUs (AMD EPYC), summing to 1.8 h.", "r²SCAN relaxation, 2 runs (11 atoms, 200 k-points, spin-polarised): 2.8 min (7 steps) and 6.6 min (4 steps) on 16 vCPUs (AMD EPYC).", "r²SCAN relaxation (22 atoms, 120 k-points, spin-polarised, 4 steps): 16 min on 32 vCPUs (AMD EPYC).", "r²SCAN relaxation, with its SCF unconverged, 2 runs (spin-polarised): 1.7 min (11 atoms, 200 k-points) and 3.4 min (22 atoms, 120 k-points) on 16 vCPUs (AMD EPYC).", "r²SCAN single point with band energies (11 atoms, 480 k-points, bands at 186 k-points, spin-polarised): 6.5 min on 16 vCPUs (AMD EPYC).", "Together these used 44 vCPU-hours."]}}